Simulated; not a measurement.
{"formula": "LuNbO4", "space_group": "I4_1/a", "property": "point defect", "of": {"defect": "interstitial H"}, "method": {"name": "r²SCAN supercell at one k-point, searched from several starting structures in PBEsol, corrected for its size, and set against HSE06's band edges", "program": "VASP 6.6.1, with our DFT code for the band edges and the permittivity, and pydefect 0.10.1 for the correction", "known_error": "Hydrogen's levels were 0.07 eV from measured ones on average in eight semiconductors, though in wide gaps it came out deep where a shallow state is also seen; formation energies were 0.5 eV off for Schottky and Frenkel pairs, nearly all in halides, and a like calculation of neutral oxygen vacancies was 0.8 eV off."}, "notes": ["Charges from +1 to −1 were calculated, in a supercell of 60 atoms whose images lie 9.8 Å apart. There, at one mean-value k-point, away from Γ, VASP relaxed ten defect structures with PBEsol, and then, with r²SCAN, the best at each charge that the defect held. A relaxation stops, often at its first step in the second functional, once it is predicted to gain under 4 meV more in the first or 8 meV in the second, and that gain is counted. One that runs out of steps may have up to 50 meV left. The size correction (after Kumagai and Oba) uses a static permittivity of 15 to 23 by axis.", "Only its likeliest places were calculated, so a lower one may have been missed. Only the nearest neighbours are listed, so longer bonds may be left out. In such a compound of Nb, HSE06's gap may be too wide as well as too narrow, and the levels' depths err with it. The edges' error also passes into the formation energies of charged states, and of those with a shallow or localised carrier.", "The remaining notes are on the crystal's structure and ground state.", "In a wide-gap oxide of Ti, V, Nb, Ta, Mo or W, the gap in r²SCAN is typically 0 to 15% below the measured edge of absorption, by our tests."], "caution": "Some of these results are doubtful; see the notes after them.", "structure": {"origin_choice": 2, "cell": {"a": 5.134, "c": 10.816}, "sites": [["Lu", "4a", 0, 0.25, 0.125], ["Nb", "4b", 0, 0.25, 0.625], ["O", "16f", 0.1828, 0.0024, 0.2845]], "relaxed_in": "r²SCAN", "starting_structure": "a guess, made by putting other elements into another crystal's structure, and relaxing or resizing it with learned potentials"}, "values": {"host_band_gap_eV": 5.35, "stable_charges": [1, -1], "transition_levels": [{"charges": "+1/-1", "above_valence_band_eV": 4.06, "below_conduction_band_eV": 1.29}], "formation_energy_with_fermi_level_at_valence_band_top_eV": {"+1": -1.76, "0": 2.55, "-1": 6.36}, "formation_energy_with_fermi_level_in_mid_gap_eV": 0.91, "growth_for_these_energies": {"favours_the_defect": "most", "chemical_potentials_from_elements_at_0_K_eV": {"H": -0.71}, "in_equilibrium_with": ["H₂ gas at 1000 K and 1 bar"]}, "capture_of_a_carrier": {"charge_before": -1, "captures": "hole", "zero_phonon_line_eV": 3.81, "relaxation_energy_eV": 2.44, "mean_phonon_energy_meV": null, "huang_rhys_factor": null, "classical_barrier_to_nonradiative_capture_eV": null, "emission_peak_if_radiative_eV": 1.37, "emission_width_at_300_K_eV": 0.93}}, "ground_state": {"method": "r²SCAN", "program": "our DFT code", "energy_above_hull_meV_per_atom": 0, "magnetic_order": "none"}, "notes_on_the_results": {"notes": ["Aligned by the mean electrostatic potential, HSE06's valence-band top lies 0.72 eV below r²SCAN's, and its conduction-band bottom 0.46 eV above r²SCAN's, whose gap is 4.16 eV with the supercell's settings. Unless it is said below, a deep level stays put while those edges move, so its depth changes by that edge's shift.", "The level (+1/−1) takes more than one electron at once (negative U), and there the charge 0 lies 0.25 eV higher.", "At a charge of +1, it has 1 O at 0.99 Å. At a charge of −1, it has 1 Nb at 1.85 Å, 2 O at 2.14 Å and 1 Lu at 2.38 Å.", "At a charge of −1 the defect can capture a hole from the valence-band top, which frees 3.81 eV. The atoms then rearrange, by 9.0 amu^½ Å in mass-weighted distance, and give 2.44 eV to phonons, so the emission peaks at 1.37 eV. Of that relaxation, 0.35 eV is the correction for the cell's size, mostly for the ions' polarisation beyond it. The motion and its forces are only those within the cell. An atom moves by 1.5 Å or more, so that distance is too long if a like site lies nearer. By the forces that set off that motion, the phonons' mean energy is 44 meV, and so the Huang–Rhys factor is 55. That makes the band 0.77 eV wide at half its height in the cold, and 0.93 eV at 300 K. The two states' parabolas cross 0.19 eV up, which is the classical barrier to capture without light. Any error in HSE06's gap passes into these energies. This capture is at the level (0/−1), 3.81 eV above the valence-band top and 1.54 eV below the conduction-band bottom. That isn't among the levels above, since the state at a charge of 0 misses being stable by 0.25 eV where it comes nearest. In that state, with one unpaired electron and 82% of the atoms' spin on one Nb, it has 1 O at 0.99 Å. One pair of parabolas doesn't describe so long a move, so the phonons' energy, the Huang–Rhys factor and the barrier can't be trusted. The hole is taken from its band's edge, though by this method it first traps itself in this crystal, by 0.35 eV, which would lower the zero-phonon line by as much. In our tests in GaN, this method's emission peaks were 0.15 to 0.9 eV too low.", "H₂ is taken as no richer than at 1000 K and 1 bar, and all else is at 0 K. Steam and hydrogen's other gaseous compounds are counted only as solids at 0 K, so in a crystal that hydrogen reduces easily the true formation energy is higher. With the Fermi level less than 1.76 eV above the valence-band top its energy is below zero, so it would form until it had pushed the Fermi level back.", "Another form of this crystal is 2 meV per atom lower, so this one may be unstable to a distortion that this supercell can't hold."]}, "run_times": {"this_property": ["Our DFT code, r²SCAN single point (12 atoms, 75 k-points): 7 s on 4 vCPUs (AMD EPYC).", "Our DFT code, HSE06 single point with band energies (12 atoms, 32 k-points, bands at 2 k-points): 26 s on 16 vCPUs (AMD EPYC).", "Our DFT code, r²SCAN single point with band energies (12 atoms, 128 k-points, bands at 4 k-points): 8 s on 4 vCPUs (AMD EPYC).", "Our DFT code, r²SCAN DFPT Γ-point phonons, permittivity and Born charges with their ground state (12 atoms, 75 k-points, further k-points of its own for the field's response): 24 s on 16 vCPUs (AMD EPYC).", "pydefect, finite-size charge corrections, 11 runs: 3 to 4 s each on 4 vCPUs (AMD EPYC), summing to 34 s.", "Its runs, timed or not, include those on the perfect crystal, and any on an element, but not those behind its hull of competing phases."]}}